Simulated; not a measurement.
{"step": "Al(CH3)2F* → Al(CH3)2* + F*", "face": "Ni₂Al₃(10-11)", "about": "Part of a network of reactions for the thermal atomic layer deposition of Ni2Al3 on itself. The slab was cut from the crystal at rev-vdW-DF2's lattice (a = 4.023, c = 4.895 Å), and is 8.5 Å thick, with its lowest 56% of atoms held and Al outermost. In rev-vdW-DF2 it had the lowest surface energy of 27 endings of 9 low-index faces that aren't polar, each in its smallest cell, at chemical potentials midway between those of the film's equilibria with its two neighbouring solids. In rev-vdW-DF2's tests of this slab with Cl, CO and an adatom, a finer k-mesh than the energies' moved an energy of adsorption by up to 0.01 eV (0.9%), a wider cell (where the site was the same) by 0.01 eV (0.9%), and more held layers by 0.04 eV (2.9%), where the percentages are of those energies' mean size.", "method": "Plane-wave PAW DFT in our DFT code. rev-vdW-DF2 made the structures and vibrations, from starts that learned potentials proposed, and r²SCAN+rVV10, optB88-vdW and RPBE are single points on those structures. optB88-vdW is close kin to rev-vdW-DF2, so their agreement shows little, and RPBE has no dispersion, so it binds large fragments too weakly. A star marks what is adsorbed. Each fragment is alone in its cell on a clean face, where a film that grows is crowded and rough. Energies are electronic, with no zero-point energy unless they say so. The slab is Al60Ni30, with its lowest 50 atoms held, in a cell of 1.21 nm² by 27.5 Å, with a dipole correction. Its k-mesh is 2×2 shifted for structures and 3×3 for energies, which are extrapolated from a Gaussian smearing of 0.2 eV. Each energy had a search for lower electronic states. rev-vdW-DF2's also tested for a magnet, and the other methods have spin only where it found one. Wavenumbers are with the slab held still, so by the reduced mass the stretch of a bond to one of its atoms is too low, by up to about half where that atom is much the lighter. Reactants and products are each at their lowest found, and apart, from runs that aren't among those timed here. Free molecules and solids were relaxed in rev-vdW-DF2 too, in cells and meshes of their own, and each method has one cutoff for them and the slab. Atoms count as bonded within 1.22 times the sum of their covalent radii plus 0.1 Å, and hollows of different stacking aren't told apart.", "search": "The learned potential PET-MAD began 18 scans and 40 guesses with the bonds half made, and refined the lowest, which it also tried at 24 other places. Another learned potential climbed from 32 copies of the lowest tops. DFT tried 3 of the lowest paths, and a lower one may exist. Moves between sites and conformers are taken to be faster than the step. One calculator jumped between all these structures, which is the likely cause of any warning on its trajectory's energy.", "known_errors": ["Against 15 barriers of small molecules on Ru, Rh, Ir and NiAl, derived from measurements (three are those of functionals that match molecular beams, one of them RPBE), the mean absolute error was 0.41 eV (46% of the mean size) in rev-vdW-DF2, 0.50 (55%) in r²SCAN+rVV10, 0.35 (39%) in optB88-vdW and 0.16 (18%) in RPBE. On average rev-vdW-DF2 put the 7 from the gas 0.56 eV (77%) too low, the 5 splittings on the surface 0.29 eV (31%) too low and the 3 recombinations 0.28 eV (22%) too high. In rev-vdW-DF2, 29 differences between them of over 0.2 eV (0.87 on average) were 58% off, and 86% had the right sign. So rev-vdW-DF2 missed our pass mark (0.2 eV and 25%, with differences under 50% off and 85% right in sign). RPBE met it. Trends between faces are barely tested. No measured case had a halogen, a precursor or a large ligand, or was on Mo or a silicide.", "In all 26 whole reactions that were checked against tabulated enthalpies (of metal halides, carbonyls and RuO₄), all four methods put the way from the gaseous precursor to the film too far uphill, by a mean 1.6 to 1.9 eV a molecule (47% to 57% of the mean size). Their spread doesn't show this error, and how it's shared among the steps is unknown.", "A random 162 steps were searched again on PET-MAD alone, about three times as hard and from another seed. In rev-vdW-DF2 its top was over 0.1 eV lower (about 14% of a typical barrier) in 24, and that much higher in 11. Only 10 of the lower ones were converged saddles that lead to the products, and those were at most 0.5 eV lower.", "As a test of the program alone, VASP made r²SCAN+rVV10 single points on the same structures for 1099 steps of smaller fragments without spin. Its barriers differed from our DFT code's by a mean 0.004 eV (0.6% of their mean size), and by at most 0.03."], "outcome": "The top is a saddle that was converged on DFT's forces, with a negative curvature along its mode. DFT relaxations from its two sides gave the structures before and after it. Those could stop at 0.05 eV/Å, so either may be a shelf and no true minimum.", "top_above_the_reactants_eV": {"rev-vdW-DF2": 0.51, "r²SCAN+rVV10": 0.55, "optB88-vdW": 0.56, "RPBE": 0.49, "range": "0.07 eV, 13% of their mean size (0.05 eV without RPBE)"}, "top_above_the_free_molecule_eV": {"rev-vdW-DF2": -1.2, "r²SCAN+rVV10": -1.31, "optB88-vdW": -1.26, "RPBE": -0.62, "range": "0.69 eV, 63% of their mean size (0.11 eV without RPBE)", "signs": "agree"}, "reaction_energy_eV": {"rev-vdW-DF2": 0.14, "r²SCAN+rVV10": 0.04, "optB88-vdW": 0.24, "RPBE": 0.17, "range": "0.20 eV, 136% of their mean size (0.20 eV without RPBE)", "signs": "agree"}, "rates": {"about": "By transition-state theory, at kT/h over the highest in free energy of the top and the two sides, with no tunnelling, diffusion or count of equivalent paths. Where two fragments meet, a constant is per site, and is to be multiplied by both coverages. The adsorbate's atoms vibrate harmonically on a rigid slab, with imaginary modes and those under 50 cm⁻¹ raised to that, which understates the entropy of what is loosely bound.", "°C": [200, 300, 400], "forward": {"rev-vdW-DF2_zero_point_change_to_the_top_eV": -0.02, "rev-vdW-DF2_prefactor_over_the_top_at_300_°C_per_s": "9.7e+12", "log10_rate_constant_per_s": {"rev-vdW-DF2": [7.8, 8.8, 9.4], "r²SCAN+rVV10": [7.3, 8.3, 9.1], "optB88-vdW": [7.3, 8.3, 9.0], "RPBE": [8.0, 8.9, 9.5], "range": [0.7, 0.6, 0.5], "range_without_RPBE": [0.5, 0.5, 0.4]}}, "backward": {"rev-vdW-DF2_zero_point_change_to_the_top_eV": -0.01, "rev-vdW-DF2_prefactor_over_the_top_at_300_°C_per_s": "3.7e+13", "log10_rate_constant_per_s": {"rev-vdW-DF2": [9.7, 10.4, 10.9], "r²SCAN+rVV10": [8.2, 9.2, 9.8], "optB88-vdW": [10.3, 10.9, 11.3], "RPBE": [10.2, 10.8, 11.3], "range": [2.1, 1.7, 1.5], "range_without_RPBE": [2.1, 1.7, 1.5]}}, "from_the_gas": {"about": "Of an ideal gas that is trapped at every collision, and then either leaves or takes this step, on 15 sites a nm².", "collisions_per_site_and_s_at_10_Pa": [9300.0, 8400.0, 7800.0], "log10_chance_per_collision": {"rev-vdW-DF2": [0.0, 0.0, 0.0], "r²SCAN+rVV10": [0.0, 0.0, 0.0], "optB88-vdW": [0.0, 0.0, 0.0], "RPBE": [0.0, 0.0, -0.1], "range": [0.0, 0.0, 0.1], "range_without_RPBE": [0.0, 0.0, 0.0]}}}, "in_rev-vdW-DF2": {"apart": {"Al(CH3)2F*": "Al to 1 Al; F to 1 Al", "Al(CH3)2*": "Al to 4 Al; C to 1 Al", "F*": "F to 2 Al"}, "along_the_path": {"before": {"eV_against_the_top_on_the_structures_mesh": -0.39, "parting_Al1–F10_Å": 1.89, "bonded": "Al to 3 Al; F to 1 Al"}, "top": {"eV_against_the_top_on_the_structures_mesh": 0.0, "parting_Al1–F10_Å": 3.42, "bonded": "Al to 3 Al; F to 1 Al"}, "after": {"eV_against_the_top_on_the_structures_mesh": -0.14, "parting_Al1–F10_Å": 3.69, "bonded": "Al to 4 Al; F to 2 Al"}}, "at_the_top": {"bonds_to_the_slab_Å": {"Al1–Al(s)": [2.57, 2.95, 2.96], "F10–Al(s)": [1.76]}, "own_bonds_Å": {"Al1–C2": 2.0, "Al1–C6": 1.99}, "bader_charge_e": -0.64, "bader_charges_e": {"Al1": 1.74, "C2": -0.71, "C6": -0.7, "F10": -0.93}, "work_function_eV": {"clean": 3.87, "with_it": 4.16}, "largest_move_of_a_slab_atom_Å": 0.47, "wavenumbers_cm-1": "86i 78i 57 62 68 116 125 133 141 151 220 471 536 562 596 623 633 701 1158 1163 1382 1388 1391 1397 2906 2911 2977 2984 2998 3000", "structure_Å": "Al1 0.00 0.00 2.25; C2 1.73 -0.35 3.18; H3 2.28 0.59 3.31; H4 2.40 -1.09 2.73; H5 1.46 -0.72 4.19; C6 -1.23 1.24 3.21; H7 -0.65 1.79 3.96; H8 -2.01 0.65 3.73; H9 -1.76 1.99 2.59; F10 1.25 3.14 1.70; Al(s) 1.76 -0.50 -0.08; Al(s) -1.23 1.27 -0.12; Al(s) -0.81 -1.46 0.29; Al(s) 1.30 2.16 0.24"}}, "notes": ["No barrier was sought between the gas and its adsorbed state."], "run_times": ["a search for a fragment's poses with the learned potential PET-MAD (100 atoms): 936 s on 16 vCPUs (Intel Xeon).", "a search for a step's saddles with the learned potential PET-MAD (100 atoms): 1,516 s on 16 vCPUs (Intel Xeon).", "rev-vdW-DF2 search for a saddle and its ends in our DFT code, with the learned potential PET-MAD choosing the steps (100 atoms): 846 s on 16 vCPUs (AMD EPYC).", "rev-vdW-DF2 relaxation of a slab in our DFT code (90 atoms): 31 s on 16 vCPUs (AMD EPYC).", "rev-vdW-DF2 single point on a slab in our DFT code, with a search for lower electronic states, 3 runs (90 to 100 atoms): 22 to 1,369 s each on 16 vCPUs (AMD EPYC, Intel Xeon).", "r²SCAN+rVV10 single point on a slab in our DFT code, with a search for lower electronic states, 2 runs (90 to 100 atoms): 155 to 209 s each on 16 vCPUs (AMD EPYC, Intel Xeon).", "optB88-vdW single point on a slab in our DFT code, with a search for lower electronic states, 2 runs (90 to 100 atoms): 70 to 123 s each on 16 vCPUs (AMD EPYC, Intel Xeon).", "RPBE single point on a slab in our DFT code, with a search for lower electronic states, 2 runs (90 to 100 atoms): 45 to 205 s each on 16 vCPUs (AMD EPYC, Intel Xeon).", "searches for saddles and their ends with a learned potential, and not DFT (100 atoms): 25 s on one shared H100.", "rev-vdW-DF2 force constants of an adsorbate by finite differences in our DFT code, 2 runs (100 atoms): 443 to 628 s each on 16 vCPUs (AMD EPYC, Intel Xeon)."]}